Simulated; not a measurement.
{"molecule": "RuOCl4", "what": "How tetrachlorooxoruthenium ionises, takes up an electron and breaks into ions, in the gas", "formula": "Cl4ORu", "about": "Each species is calculated as one molecule in vacuum, in its lowest form found. Molecules are chosen to fill series, and some have never been made.", "series": ["The ions of MOCl4, in the gas", "The ions of Ru(O)X4, in the gas", "The ions of RuOClₙ, in the gas", "Ions by the loss of O from MOCl4, in the gas", "Ions by the loss of O from Ru(O)X4, in the gas", "Ions by the loss of O from RuOClₙ, in the gas", "Ions by the loss of Cl from MOCl4, in the gas", "Ions by the loss of X from Ru(O)X4, in the gas", "Ions by the loss of Cl from RuOClₙ, in the gas"], "method": {"program": "PySCF 2.15.1, with density fitting. Our own code converges most of its orbitals, by direct minimisation, moves the atoms, and does some of its sums in a faster order.", "structures": "Relaxed in ωB97X-D3(BJ) and def2-TZVP (def2-SVP on C and H past 12 atoms), with core potentials beyond Kr, and with diffuse s and p functions for an anion. Differences of its forces gave the harmonic vibrations. Hirshfeld's charges and spins rest on spherical, spin-restricted Hartree–Fock atoms in their ground configurations, with fractional fillings.", "search": "A neutral's shapes, conformers and spins were searched with the learned potential OrbMol-v2, and then with DFT. Each ion was relaxed in its likely spins, first in def2-SVP, from the neutral's structure, from forms that the potential proposed and, with up to 8 atoms, from stretched and bent ones. It's the lowest form that any start reached, even if its bonds changed. Other isomers weren't searched for, and may lie lower.", "energies": "Differences of single points on those structures, with all electrons and scalar relativity (X2C), in x2c-TZVPPall with diffuse s, p and d functions (on H, x2c-TZVPall with a diffuse s). Each electronic state is the lowest found in ωB97X-D3(BJ), and the other methods start from it. Open shells are unrestricted, and so is a singlet where that was found to lower it. The main method is ωB97M-V, whose VV10 term is added after convergence, and B2GP-PLYP is a double hybrid. Each species has the spin that is lowest in ωB97M-V, unless all three other functionals put another lower. PBE0, and r²SCAN more so, tend to spread a hole or an extra electron too widely, which makes such ions too stable. An anion counts only if it holds its electron, in ωB97M-V and at its own structure, since the energy of one that doesn't depends on the basis.", "CCSD(T)": "On BHandHLYP's determinant of the same state, in x2c-QZVPPall with diffuse s to f functions (on H, x2c-TZVPPall with diffuse s and p). The empty orbitals are cut to the natural ones with fillings over about 10⁻⁴, and MP2 adds the rest. The valence is correlated, with the outer core of groups 1 to 12 and the filled d shell of groups 13 and 14. It isn't extrapolated to a complete basis.", "shared_terms": "Every method's value includes the same spin–orbit shift, from two-component X2C with Boettger's screening, in a split-valence basis, with 30% exact and 70% non-collinear Slater exchange, whose spin part is scaled where a transition metal's spin would otherwise change. In tests that scaling itself lowered a state by up to 0.14 eV (2% of an ionisation energy), and which states had it isn't recorded. The shift can also miss much of a degenerate level's lowering, which matters most in small radicals of heavy metals. Adiabatic values and thresholds are for 0 K, with the same unscaled zero-point energies. Vertical ones have none. An affinity is positive where the anion lies below the neutral.", "neutrals_whose_search_was_refined_in_PBE0-D3(BJ)_in_dft": ["RuCl4"]}, "checks_against_measurements": ["On 24 measured vertical ionisation energies of transition metals' compounds (d⁰ and d¹⁰ halides and oxides, metallocenes and two carbonyls), ωB97M-V is off by a mean of 0.22 eV (2.3%), which passes the limit of 5% that was set beforehand, as do its trends. It had no case like this one, so this counts as unchecked.", "On 23 measured adiabatic ionisation energies of transition metals' compounds (small oxides, carbonyls, Cp compounds and three monofluorides), ωB97M-V is off by a mean of 0.22 eV (2.9%), which passes the limit of 5% that was set beforehand, as do its trends. It had no case like this one, so this counts as unchecked.", "On 36 measured adiabatic electron affinities of transition metals' compounds (mostly oxides and carbonyls, with only two halides), ωB97M-V is off by a mean of 0.20 eV (9.8%), which passes the limit of 12% that was set beforehand, as do its trends. It had no case like this one, so this counts as unchecked.", "On 14 measured vertical detachment energies (two thirds of them of metal halides' closed-shell anions), ωB97M-V is off by a mean of 0.13 eV (2.7%), but that is too few to judge. It gave no value for 1 more. Its mean signed error is -2.0%, and its largest is 0.22 eV. Its differences between related molecules are 17% off, and 5 of the 5 that are clearly not zero have the right sign. The other methods' mean errors are PBE0-D3(BJ) 11.1% on 14, r²SCAN-D4 15.0% on 14, B2GP-PLYP-D3(BJ) 5.4% on 14, CCSD(T) 1.2% on 14.", "On 16 measured thresholds of dissociative ionisation (of halomethanes, three hydrides and three carbonyls), ωB97M-V is off by a mean of 0.25 eV (2.1%), which passes the limit of 3% that was set beforehand, as do its trends. It had no case like this one, so this counts as unchecked.", "Vertical affinities and the other thresholds have no check of their own."], "check_of_the_search": "120 of these molecules, of up to 25 atoms, were drawn at random and calculated again from other starts, with twice the search. Of 63 main-group ones, 59 kept their ionisation energies and adiabatic affinity within 0.05 eV (about 0.5% of an ionisation energy), and in 1 a value changed by over 0.2 eV or only one search found the ion. Of 57 with a transition metal, 54 kept their ionisation energies and adiabatic affinity within 0.05 eV (about 0.5% of an ionisation energy), and in none a value changed by over 0.2 eV or only one search found the ion.", "check_in_a_second_code": "Psi4 1.11 repeated ωB97M-V's single points for 56 small molecules drawn at random, from its own first guess and with no search for the electronic state. Of 99 adiabatic ionisation energies and affinities, 88 agree within 0.02 eV (about 0.2% of an ionisation energy, or 1% of an affinity), and 9 differ by over 0.1 eV. In 8 of those Psi4's total energies are the higher, as they would be if it stopped in a higher state. The median difference is 0.3 meV. ", "doubts": ["Some of these results are doubtful; see the notes after them."], "ionisation": {"vertical_ionisation_energy": {"eV": {"ωB97M-V": 10.88, "PBE0-D3(BJ)": 10.41, "r²SCAN-D4": 10.05, "B2GP-PLYP-D3(BJ)": 10.42, "CCSD(T)": 10.66}, "agreement": "They agree on its sign, and span 0.83 eV (8% of ωB97M-V's).", "of_which_eV": {"spin–orbit": 0.0}}, "adiabatic_ionisation_energy": {"the_ion_is": "rearranged", "eV": {"ωB97M-V": 10.09, "PBE0-D3(BJ)": 10.13, "r²SCAN-D4": 10.31, "B2GP-PLYP-D3(BJ)": 10.69, "CCSD(T)": 10.41}, "agreement": "They agree on its sign, and span 0.60 eV (6% of ωB97M-V's).", "of_which_eV": {"zero-point": -0.03, "spin–orbit": -0.01}}, "the_ion's_relaxation_from_the_neutral's_structure_in_ωB97M-V_eV": -0.76, "the_orbital_that_is_emptied_in_ωB97M-V": {"percent_on": {"Cl 3p": 100}, "rms_radius_Å": 2.4, "without_that_electron_it_is_a": "doublet"}, "notes": ["RuOCl4⁺ has 1 new Cl–Cl contact at a bonding distance (1.98 Å).", "A spectrum is unlikely to show the adiabatic value, since that form is so unlike the neutral, and a barrier may lie between them.", "In the search's def2-SVP, the lowest form with the neutral's bonds is a doublet 0.1 eV higher, which may not be a minimum."]}, "attachment": {"vertical_electron_affinity": {"eV": {"ωB97M-V": 4.04, "PBE0-D3(BJ)": 3.84, "r²SCAN-D4": 3.51, "B2GP-PLYP-D3(BJ)": 3.43, "CCSD(T)": 3.69}, "agreement": "They agree on its sign, and span 0.61 eV (15% of ωB97M-V's).", "of_which_eV": {"spin–orbit": 0.06}}, "adiabatic_electron_affinity": {"eV": {"ωB97M-V": 4.71, "PBE0-D3(BJ)": 4.48, "r²SCAN-D4": 4.27, "B2GP-PLYP-D3(BJ)": 4.23, "CCSD(T)": 4.44}, "agreement": "They agree on its sign, and span 0.48 eV (10% of ωB97M-V's).", "of_which_eV": {"zero-point": 0.03, "spin–orbit": 0.0}}, "anion's_vertical_detachment_energy": {"eV": {"ωB97M-V": 5.14, "PBE0-D3(BJ)": 4.86, "r²SCAN-D4": 4.47, "B2GP-PLYP-D3(BJ)": 4.37, "CCSD(T)": 4.71}, "agreement": "They agree on its sign, and span 0.77 eV (15% of ωB97M-V's).", "of_which_eV": {"spin–orbit": -0.01}}, "the_ion's_relaxation_from_the_neutral's_structure_in_ωB97M-V_eV": -0.7, "the_extra_electron's_orbital_in_the_relaxed_anion_in_ωB97M-V": {"percent_on": {"Ru 4d": 49, "O 2p": 32, "Cl 3p": 18}, "rms_radius_Å": 1.6, "without_that_electron_it_is_a": "singlet"}}, "breaking": {"a_threshold_is": "The least energy that an electron has to bring, for two parts at rest in their lowest forms. An ion can appear later than that, since no barrier or rate of breaking is calculated, and attachment happens only at the molecule's resonances, which aren't calculated either. A negative threshold means that the step gives out energy. To break a bond into neutrals or an ion pair, an electron usually has to excite the molecule first, which can take several eV more than the energy given. Only the breaks that are listed were calculated, and another, such as one within a ligand or the loss of H2 or HX, may need less.", "breaks": [{"parts": [{"species": "RuCl4", "name": "ruthenium tetrachloride", "spins": {"RuCl4": "singlet", "RuCl4⁺": "doublet", "RuCl4⁻": "quartet"}, "in_ωB97M-V_eV": {"adiabatic ionisation energy": 9.84, "adiabatic electron affinity": 4.25}}, {"species": "O", "name": "oxygen atom", "spins": {"O": "triplet", "O⁺": "quartet", "O⁻": "doublet"}, "in_ωB97M-V_eV": {"adiabatic ionisation energy": 13.79, "adiabatic electron affinity": 1.47}}], "thresholds": [{"bond dissociation energy at 0 K": "RuOCl4 → RuCl4 + O", "eV": {"ωB97M-V": 2.89, "PBE0-D3(BJ)": 3.08, "r²SCAN-D4": 3.64, "B2GP-PLYP-D3(BJ)": 3.85, "CCSD(T)": 3.49}, "agreement": "They agree on its sign, and span 0.96 eV (33% of ωB97M-V's).", "of_which_eV": {"zero-point": -0.12, "spin–orbit": -0.03}}, {"dissociative ionisation": "e⁻ + RuOCl4 → RuCl4⁺ + O + 2 e⁻", "eV": {"ωB97M-V": 12.73, "PBE0-D3(BJ)": 12.58, "r²SCAN-D4": 12.85, "B2GP-PLYP-D3(BJ)": 13.19, "CCSD(T)": 13.1}, "agreement": "They agree on its sign, and span 0.61 eV (5% of ωB97M-V's).", "of_which_eV": {"zero-point": -0.11, "spin–orbit": -0.01}, "dissociation_energy_of_RuOCl4⁺_into_these_in_ωB97M-V_eV": 2.64}, {"dissociative ionisation": "e⁻ + RuOCl4 → RuCl4 + O⁺ + 2 e⁻", "eV": {"ωB97M-V": 16.68, "PBE0-D3(BJ)": 16.91, "r²SCAN-D4": 17.33, "B2GP-PLYP-D3(BJ)": 17.49, "CCSD(T)": 16.99}, "agreement": "They agree on its sign, and span 0.81 eV (5% of ωB97M-V's).", "of_which_eV": {"zero-point": -0.12, "spin–orbit": -0.03}, "dissociation_energy_of_RuOCl4⁺_into_these_in_ωB97M-V_eV": 6.59}, {"dissociative attachment": "e⁻ + RuOCl4 → RuCl4⁻ + O", "eV": {"ωB97M-V": -1.36, "PBE0-D3(BJ)": -1.04, "r²SCAN-D4": -0.37, "B2GP-PLYP-D3(BJ)": -0.09, "CCSD(T)": -0.76}, "agreement": "They agree on its sign, and span 1.27 eV (93% of ωB97M-V's).", "of_which_eV": {"zero-point": -0.14, "spin–orbit": -0.01}, "dissociation_energy_of_RuOCl4⁻_into_these_in_ωB97M-V_eV": 3.35}, {"dissociative attachment": "e⁻ + RuOCl4 → RuCl4 + O⁻", "eV": {"ωB97M-V": 1.42, "PBE0-D3(BJ)": 1.71, "r²SCAN-D4": 2.15, "B2GP-PLYP-D3(BJ)": 2.47, "CCSD(T)": 2.1}, "agreement": "They agree on its sign, and span 1.05 eV (74% of ωB97M-V's).", "of_which_eV": {"zero-point": -0.12, "spin–orbit": -0.03}, "dissociation_energy_of_RuOCl4⁻_into_these_in_ωB97M-V_eV": 6.14}, {"ion pair": "e⁻ + RuOCl4 → RuCl4⁺ + O⁻ + e⁻", "eV": {"ωB97M-V": 11.26, "PBE0-D3(BJ)": 11.21, "r²SCAN-D4": 11.36, "B2GP-PLYP-D3(BJ)": 11.82, "CCSD(T)": 11.71}, "agreement": "They agree on its sign, and span 0.61 eV (5% of ωB97M-V's).", "of_which_eV": {"zero-point": -0.11, "spin–orbit": -0.01}}]}, {"parts": [{"species": "RuOCl3", "name": "trichlorooxoruthenium", "spins": {"RuOCl3": "doublet", "RuOCl3⁺": "triplet", "RuOCl3⁻": "singlet"}, "in_ωB97M-V_eV": {"adiabatic ionisation energy": 10.01, "adiabatic electron affinity": 4.09}}, {"species": "Cl", "name": "chlorine atom", "spins": {"Cl": "doublet", "Cl⁺": "triplet", "Cl⁻": "singlet"}, "in_ωB97M-V_eV": {"adiabatic ionisation energy": 12.99, "adiabatic electron affinity": 3.59}}], "thresholds": [{"bond dissociation energy at 0 K": "RuOCl4 → RuOCl3 + Cl", "eV": {"ωB97M-V": 1.39, "PBE0-D3(BJ)": 1.51, "r²SCAN-D4": 1.74, "B2GP-PLYP-D3(BJ)": 1.88, "CCSD(T)": 1.64}, "agreement": "They agree on its sign, and span 0.49 eV (35% of ωB97M-V's).", "of_which_eV": {"zero-point": -0.07, "spin–orbit": -0.05}}, {"dissociative ionisation": "e⁻ + RuOCl4 → RuOCl3⁺ + Cl + 2 e⁻", "eV": {"ωB97M-V": 11.4, "PBE0-D3(BJ)": 11.18, "r²SCAN-D4": 11.08, "B2GP-PLYP-D3(BJ)": 11.44, "CCSD(T)": 11.4}, "agreement": "They agree on its sign, and span 0.36 eV (3% of ωB97M-V's).", "of_which_eV": {"zero-point": -0.05, "spin–orbit": -0.04}, "dissociation_energy_of_RuOCl4⁺_into_these_in_ωB97M-V_eV": 1.31}, {"dissociative ionisation": "e⁻ + RuOCl4 → RuOCl3 + Cl⁺ + 2 e⁻", "eV": {"ωB97M-V": 14.38, "PBE0-D3(BJ)": 14.49, "r²SCAN-D4": 14.77, "B2GP-PLYP-D3(BJ)": 14.77, "CCSD(T)": 14.54}, "agreement": "They agree on its sign, and span 0.39 eV (3% of ωB97M-V's).", "of_which_eV": {"zero-point": -0.07, "spin–orbit": -0.02}, "dissociation_energy_of_RuOCl4⁺_into_these_in_ωB97M-V_eV": 4.29}, {"dissociative attachment": "e⁻ + RuOCl4 → RuOCl3⁻ + Cl", "eV": {"ωB97M-V": -2.69, "PBE0-D3(BJ)": -2.22, "r²SCAN-D4": -1.7, "B2GP-PLYP-D3(BJ)": -1.82, "CCSD(T)": -2.27}, "agreement": "They agree on its sign, and span 0.99 eV (37% of ωB97M-V's).", "of_which_eV": {"zero-point": -0.08, "spin–orbit": -0.05}, "dissociation_energy_of_RuOCl4⁻_into_these_in_ωB97M-V_eV": 2.02}, {"dissociative attachment": "e⁻ + RuOCl4 → RuOCl3 + Cl⁻", "eV": {"ωB97M-V": -2.2, "PBE0-D3(BJ)": -2.01, "r²SCAN-D4": -1.83, "B2GP-PLYP-D3(BJ)": -1.63, "CCSD(T)": -1.89}, "agreement": "They agree on its sign, and span 0.57 eV (26% of ωB97M-V's).", "of_which_eV": {"zero-point": -0.07, "spin–orbit": -0.01}, "dissociation_energy_of_RuOCl4⁻_into_these_in_ωB97M-V_eV": 2.52}, {"ion pair": "e⁻ + RuOCl4 → RuOCl3⁺ + Cl⁻ + e⁻", "eV": {"ωB97M-V": 7.81, "PBE0-D3(BJ)": 7.66, "r²SCAN-D4": 7.51, "B2GP-PLYP-D3(BJ)": 7.93, "CCSD(T)": 7.88}, "agreement": "They agree on its sign, and span 0.42 eV (5% of ωB97M-V's).", "of_which_eV": {"zero-point": -0.05, "spin–orbit": 0.0}}]}], "notes": ["In ωB97M-V the lowest dissociative ionisation here is e⁻ + RuOCl4 → RuOCl3⁺ + Cl + 2 e⁻, at 11.40 eV. It's the lowest in the other methods too.", "In ωB97M-V the lowest dissociative attachment here is e⁻ + RuOCl4 → RuOCl3⁻ + Cl, at -2.69 eV. Another is lower in r²SCAN-D4."]}, "structures": [{"species": "RuOCl4", "spin": "singlet", "spins_relaxed": ["singlet", "triplet"], "starts_relaxed": {"by the learned potential": 22, "by DFT": 12}, "in_ωB97X-D3(BJ)": {"parts": [{"part": "Ru", "count": 1, "Hirshfeld_charge_e": 0.69}, {"part": "O", "count": 1, "distances_Å": {"Ru–O": 1.591}, "Hirshfeld_charge_e": -0.12}, {"part": "Cl", "count": 4, "distances_Å": {"Ru–Cl": 2.234}, "Hirshfeld_charge_e": -0.14}], "angles_degrees": {"Cl–Ru–Cl": [84, 142], "Cl–Ru–O": [109]}, "zero_point_energy_eV": 0.263, "harmonic_wavenumbers_cm⁻¹": "66 186 192 193 223 282 283 350 414 450 450 1156", "atoms_Å": "Ru 0.000 0.000 0.000; O -0.682 -0.652 1.281; Cl -1.601 0.616 -1.430; Cl 0.401 -1.607 -1.499; Cl 2.217 -0.027 0.273; Cl 0.218 2.197 0.342"}}, {"species": "RuOCl4⁺", "spin": "doublet", "⟨S²⟩_in_ωB97M-V": 0.76, "starts_relaxed": {"by the learned potential": 22, "by DFT": 10}, "in_ωB97X-D3(BJ)": {"parts": [{"part": "Ru", "count": 1, "Hirshfeld_charge_e": 0.73, "Hirshfeld_spin": 0.59}, {"part": "O", "count": 1, "distances_Å": {"Ru–O": 1.602}, "Hirshfeld_charge_e": -0.11, "Hirshfeld_spin": 0.17}, {"part": "Cl", "count": 1, "distances_Å": {"Ru–Cl": 3.445}, "Hirshfeld_charge_e": 0.19, "Hirshfeld_spin": 0.0}, {"part": "Cl", "count": 1, "distances_Å": {"Ru–Cl": 2.296}, "Hirshfeld_charge_e": 0.26, "Hirshfeld_spin": 0.03}, {"part": "Cl", "count": 1, "distances_Å": {"Ru–Cl": 2.18}, "Hirshfeld_charge_e": -0.04, "Hirshfeld_spin": 0.08}, {"part": "Cl", "count": 1, "distances_Å": {"Ru–Cl": 2.165}, "Hirshfeld_charge_e": -0.03, "Hirshfeld_spin": 0.13}], "angles_degrees": {"Cl–Ru–Cl": [33, 76, 90, 97, 110, 121], "Cl–Ru–O": [103, 113, 118, 122]}, "zero_point_energy_eV": 0.233, "harmonic_wavenumbers_cm⁻¹": "48 74 92 129 144 192 216 308 447 460 565 1090", "atoms_Å": "Ru 0.000 0.000 0.000; O -0.808 -0.266 1.357; Cl -2.303 -0.744 -2.451; Cl -0.611 -1.429 -1.690; Cl 2.061 -0.698 -0.135; Cl -0.216 1.847 -1.108"}}, {"species": "RuOCl4⁻", "spin": "doublet", "⟨S²⟩_in_ωB97M-V": 0.76, "spins_relaxed": ["doublet", "quartet"], "starts_relaxed": {"by the learned potential": 26, "by DFT": 17}, "in_ωB97X-D3(BJ)": {"parts": [{"part": "Ru", "count": 1, "Hirshfeld_charge_e": 0.54, "Hirshfeld_spin": 0.58}, {"part": "O", "count": 1, "distances_Å": {"Ru–O": 1.637}, "Hirshfeld_charge_e": -0.24, "Hirshfeld_spin": 0.38}, {"part": "Cl", "count": 2, "distances_Å": {"Ru–Cl": 2.236}, "Hirshfeld_charge_e": -0.26, "Hirshfeld_spin": -0.01}, {"part": "Cl", "count": 2, "distances_Å": {"Ru–Cl": 2.346}, "Hirshfeld_charge_e": -0.39, "Hirshfeld_spin": 0.03}], "angles_degrees": {"Cl–Ru–Cl": [88, 130, 171], "Cl–Ru–O": [95, 115]}, "zero_point_energy_eV": 0.233, "harmonic_wavenumbers_cm⁻¹": "78 154 163 173 173 222 250 310 342 383 440 1076", "atoms_Å": "Ru 0.000 0.000 0.000; O -0.718 -0.662 1.313; Cl -1.409 0.695 -1.591; Cl 0.182 -2.030 -1.163; Cl 2.233 0.062 0.089; Cl -0.016 2.185 0.855"}}], "notes_on_the_results": {"doubts": ["ωB97M-V is 0.67 eV from CCSD(T) for e⁻ + RuOCl4 → RuCl4 + O⁻ (and over 0.35 eV for the vertical electron affinity, the anion's vertical detachment energy and 5 more thresholds), so the main value is unsure.", "CCSD(T) is unsure, since its triples move it by 1.30 eV for e⁻ + RuOCl4 → RuCl4⁻ + O (and over 0.6 eV for 4 more thresholds).", "The methods disagree on the spin of RuCl4: the quintet is lower in r²SCAN-D4, by up to 0.03 eV. The relaxed RuCl4 is taken as the singlet in every method.", "In r²SCAN-D4 and B2GP-PLYP-D3(BJ) the adiabatic ionisation energy is above the vertical one, by up to 0.31 eV in electronic energy, which a method's own lowest structures and states couldn't give. These are single points on ωB97X-D3(BJ)'s, so at least one of the two values is poor there."]}, "run_times": ["search over shapes, conformers and spins, with the learned potential OrbMol-v2, 2 runs (5 to 6 atoms): 17 to 22 s each on 4 vCPUs (AMD EPYC).", "ωB97X-D3(BJ) relaxations of a neutral species, with its vibrations, and its single points in four functionals and with spin–orbit coupling, and its ions at that structure, its Hartree–Fock orbitals and its dipole in small fields, in PySCF, 2 runs (5 to 6 atoms): 1,299 to 2,047 s each on 8 vCPUs (AMD EPYC).", "CCSD(T) in a quadruple-zeta basis, in PySCF, 6 runs (6 atoms): 691 to 7,586 s each on 32 vCPUs (AMD EPYC, Intel Xeon).", "search over the ions' shapes, conformers and spins, with the learned potential OrbMol-v2, 3 runs (5 to 6 atoms): 25 to 41 s each on 4 vCPUs (AMD EPYC).", "ωB97X-D3(BJ) relaxations of a cation, with its vibrations, and its single points in four functionals and with spin–orbit coupling, in PySCF, 2 runs (5 to 6 atoms): 1,053 to 1,464 s each on 8 vCPUs (Intel Xeon).", "ωB97X-D3(BJ) relaxations of an anion, with its vibrations, and its single points in four functionals and with spin–orbit coupling, in PySCF, 2 runs (5 to 6 atoms): 1,473 to 1,802 s each on 8 vCPUs (AMD EPYC).", "CCSD(T) in a quadruple-zeta basis, in PySCF, 12 runs (5 atoms): 344 to 4,544 s each on 16 vCPUs (AMD EPYC, Intel Xeon).", "ωB97X-D3(BJ) relaxations of a neutral species, with its vibrations, and its single points in four functionals and with spin–orbit coupling, and its ions at that structure, its Hartree–Fock orbitals and its dipole in small fields, in PySCF, 3 runs (1 to 5 atoms): 20 to 1,807 s each on 4 vCPUs (AMD EPYC).", "CCSD(T) in a quadruple-zeta basis, in PySCF, 6 runs (1 atoms): 5 to 10 s each on 4 vCPUs (AMD EPYC).", "ωB97X-D3(BJ) relaxations of a cation, with its vibrations, and its single points in four functionals and with spin–orbit coupling, in PySCF, 3 runs (1 to 5 atoms): 7 to 1,917 s each on 4 vCPUs (AMD EPYC).", "ωB97X-D3(BJ) relaxations of an anion, with its vibrations, and its single points in four functionals and with spin–orbit coupling, in PySCF, 3 runs (1 to 5 atoms): 10 to 2,541 s each on 4 vCPUs (AMD EPYC)."]}